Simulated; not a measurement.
{"formula": "MgPd3Pt2", "space_group": "P2_1/m", "property": "relaxed structure and formation energy", "method": {"name": "r²SCAN", "program": "dft", "known_error": "On alloys and other crystals with few anions or none in our tests, it missed measured formation enthalpies by 0.05 eV per atom and volumes by 1.5% on average. Its competing phases and elements may have used any of our builds. Put on one zero, their energies agreed within 0.13 meV per atom in nine of ten, but about one magnetic run in fifty ended in another state."}, "notes": ["A learned potential took the relaxation's first steps, and DFT finished it. No distortion of lower symmetry was looked for, except any that an order of spins or orbitals brings, so the crystal may be unstable against one.", "The values with spin–orbit coupling rest on a further run, with no atom moved. All the others leave it out.", "The hull is built from a list of measured and predicted phases of these elements, in the same method. Most of those were relaxed by a learned potential and then loosely by DFT, which in a few left the potential's cell as it was.", "In our tests the cohesive energies of 22 transition metals missed by 0.4 eV per atom on average, and a compound carries its elements' errors in proportion.", "The states at the Fermi level are averaged over about 0.1 eV.", "A label such as Pd1 counts that element's sites, in the structure's order.", "The formation energy is relative to hcp Mg, fcc Pd (ferromagnetic in r²SCAN, unlike the real metal; the moments lower that metal by about 10 meV per Pd atom) and fcc Pt.", "Our list of phases has no other structure of this formula, so none was compared."], "values": {"formation_energy_eV_per_atom": -0.353, "energy_above_hull_meV_per_atom": 49, "cohesive_energy_eV_per_atom": 4.58, "band_gap_eV": 0.0, "states_at_fermi_level_per_eV_per_atom": 0.89, "unenhanced_sommerfeld_coefficient_mJ_per_K2_per_mol_of_atoms": 2.09, "density_g_per_cm3": 13.44, "volume_Å3_per_atom": 15.11, "magnetic_order": "none", "formation_energy_with_spin_orbit_eV_per_atom": -0.345, "band_gap_with_spin_orbit_eV": 0.0, "states_at_fermi_level_with_spin_orbit_per_eV_per_atom": 0.88, "dimensions_of_bonding": 3, "is_polar": false, "nearest_neighbours_Å": {"Mg–Pd": 2.73, "Mg–Pt": 2.73, "Pd–Pt": 2.74}, "neighbours": {"Mg": "6 Pd (1 at 2.73, 2 at 2.74 and 3 at 2.78 Å), 4 Pt (2 at 2.73 and 2 at 2.78 Å) and 2 Mg at 2.79 Å [cuboctahedron]", "Pd1": "4 Pt (1 at 2.75, 1 at 2.76 and 2 at 2.80 Å), 6 Pd (2 at 2.76 and 4 at 2.79 Å) and 2 Mg at 2.78 Å [cuboctahedron]", "Pd2": "2 Mg at 2.74 Å, 4 Pt (1 at 2.74, 1 at 2.76 and 2 at 2.83 Å) and 6 Pd (2 at 2.77, 2 at 2.79 and 2 at 2.82 Å) [cuboctahedron]", "Pd3": "2 Mg at 2.73 and 2.78 Å, 4 Pt at 2.75 Å and 6 Pd (2 at 2.77 and 4 at 2.79 Å) [cuboctahedron]", "Pt1": "6 Pd at 2.74 to 2.83 Å, 4 Pt (2 at 2.75 and 2 at 2.79 Å) and 2 Mg at 2.78 Å [cuboctahedron]", "Pt2": "2 Mg at 2.73 Å, 6 Pd (3 at 2.75, 1 at 2.76 and 2 at 2.80 Å) and 4 Pt (2 at 2.79 and 2 at 2.88 Å) [cuboctahedron]"}, "lowest_mixture_of_other_formulas": [{"formula": "MgPd6Pt", "space_group": "Fm-3m", "share_of_atoms": 0.667, "formation_energy_eV_per_atom": -0.291, "structure_is_by_analogy": true}, {"formula": "MgPt3", "space_group": "Pm-3m", "share_of_atoms": 0.333, "formation_energy_eV_per_atom": -0.625, "structure_is_from": "the Materials Project"}], "energy_above_that_mixture_meV_per_atom": 49}, "structure": {"cell": {"a": 5.507, "b": 2.791, "c": 11.799, "beta": 90.53}, "sites": [["Mg", "2e", 0.1272, 0.25, 0.2499], ["Pd", "2e", 0.1249, 0.25, 0.918], ["Pd", "2e", 0.6238, 0.25, 0.5868], ["Pd", "2e", 0.6324, 0.25, 0.251], ["Pt", "2e", 0.122, 0.25, 0.5832], ["Pt", "2e", 0.6252, 0.25, 0.9111]], "relaxed_in": "r²SCAN", "before_relaxation": {"source": "a calculated one from the Alexandria database", "space_group": "P2_1/m", "cell": {"a": 5.589, "b": 2.813, "c": 11.842, "beta": 90.63}, "sites": [["Mg", "2e", 0.1272, 0.25, 0.25], ["Pd", "2e", 0.1244, 0.25, 0.918], ["Pd", "2e", 0.6246, 0.25, 0.5867], ["Pd", "2e", 0.6317, 0.25, 0.2509], ["Pt", "2e", 0.1227, 0.25, 0.5831], ["Pt", "2e", 0.6248, 0.25, 0.9115]]}}, "notes_on_the_results": {"notes": ["No lower state came from starting with parallel or opposed spins."]}, "run_times": {"relaxation_and_ground_state": ["The learned potential PET-MAD, first guess at the structure, which DFT may not use (12 atoms): 19 s on 4 vCPUs (AMD EPYC).", "r²SCAN single point, 2 runs (12 atoms): 33 s (180 k-points, light settings) and 38 s (48 k-points, spin-polarised) on 4 vCPUs (Intel Xeon).", "r²SCAN single point, 19 runs (12 atoms): from 6 s to 29 s (both of those: 180 k-points, spin-polarised, light settings) on 16 vCPUs, summing to 5.0 min.", "r²SCAN relaxation (12 atoms, 216 k-points, 5 steps): 28 s on 16 vCPUs (Intel Xeon).", "r²SCAN single point with band energies (12 atoms, 240 k-points, bands at 328 k-points): 79 s on 16 vCPUs (Intel Xeon).", "r²SCAN single point with density of states (12 atoms, 120 k-points, 960-point k-mesh for the density of states): 27 s on 16 vCPUs (Intel Xeon).", "r²SCAN+SOC single point with density of states (12 atoms, 120 k-points, 960-point k-mesh for the density of states): 89 s on 16 vCPUs (Intel Xeon).", "Together these used 2.4 vCPU-hours."]}}